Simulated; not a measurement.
{"reaction": "SbCl2(OEt) → SbCl2 + OEt", "what": "Loss of OEt from dichloro(ethoxo)antimony as a radical, in the gas", "ligands": {"OEt": "ethoxo"}, "about": "Each species is calculated as one uncharged molecule in vacuum, in its lowest form found, whatever its form in a real solid, liquid or vapour. Molecules are chosen to fill series, and some have never been made.", "series": ["Loss of OEt from MCl2(OEt) as a radical, in the gas", "Loss of X from SbCl2X as a radical, in the gas", "Loss of OEt from Sb(OEt)Z2 as a radical, in the gas"], "method": {"program": "The DFT code, in Gaussian basis sets, with all electrons and scalar relativity (X2C).", "structures": "Shapes, conformers and spins were searched with the learned potential OrbMol-v2. The lowest few of each spin were then relaxed in PBE0-D3(BJ), which also gave the harmonic vibrations. That used x2c-TZVPPall on C and H, and the energies' basis on other atoms.", "energies": "Single points on those structures, each with a search for lower electronic states, in x2c-TZVPPall (quadruple zeta from K on) with added diffuse functions, and with no counterpoise correction. Open shells are unrestricted, and so is a singlet where that lowers it. Each species has the spin that is lowest in ωB97M-V, which is the main method. ωB97M(2) is a double hybrid.", "CCSD(T)": "On restricted Hartree–Fock orbitals, in x2c-TZVPPall, plus MP2's change on going to x2c-QZVPPall with added diffuse functions. Hf to Hg instead have cc-pwCVTZ-PP and cc-pwCVQZ-PP, with core potentials. The valence is correlated, with any shells just under it, and the rest is frozen. It isn't extrapolated to a complete basis.", "thermal_terms": "An ideal gas at 1 bar, of rigid rotors with PBE0-D3(BJ)'s unscaled harmonic vibrations. The entropy of modes under about 100 cm⁻¹ is damped by Grimme's formula. Only one conformer counts, so entropies and free energies of floppy molecules are rough. All the methods share these terms, and the spin–orbit shift.", "charges_and_bond_orders": "Intrinsic charges and spin populations come from the DFT code's own form of intrinsic atomic orbitals, and bond orders are Wiberg–Mayer indices in similar orbitals.", "spin_orbit_coupling": "Its shift is that of self-consistent two-component PBE0, in a triple-zeta basis with spin–orbit core potentials on heavy atoms. A light degenerate radical has its first-order lowering instead, and a free F, Cl or Br atom has its hydride's shift plus that lowering (an atom's from the DFT code's built-in PBE atom)."}, "check_against_measurements": "This reaction counts as unchecked, as the check had too few cases like it. On 36 measured main-group bond enthalpies (nearly all to H, halogens or alkyls, and none of them to Ga or In), ωB97M-V is off by a mean of 10 kJ/mol (3.1%), and passes the marks that were set beforehand.", "check_of_the_search": "Of 139 random reactions that were searched again, with 2.5 times the effort and other random starts, 0 of 263 species and 2 of 32 saddles came out over 4 kJ/mol lower. The largest fall in a barrier was 41 kJ/mol (13%). The reaction enthalpies moved by a mean of 0.1 kJ/mol (0.04%). That leaves out 1 whose repeat hadn't ended.", "products_less_reactants": {"enthalpy_at_298_K_kJ_per_mol": {"ωB97M-V": 298.9, "PBE0-D3(BJ)": 287.0, "r²SCAN-D4": 286.2, "ωB97M(2)": 313.8, "CCSD(T)": 312.2}, "agreement": "The 5 values agree on its sign. They span 28 kJ/mol, or 9% of ωB97M-V's.", "its_parts_kJ_per_mol": {"ωB97M-V electronic energy": 315.1, "spin–orbit shift": -1.8, "PBE0-D3(BJ) zero-point energy": -16.2, "heating to 298 K": 1.7}, "PBE0-D3(BJ)_entropy_at_298_K_J_per_mol_K": 186, "ωB97M-V_Gibbs_energy_at_1_bar_kJ_per_mol": {"298 K": 243, "500 K": 204, "700 K": 165}, "D3(BJ)_dispersion's_part_of_PBE0's_value_kJ_per_mol": 11.5}, "the_broken_bond_in_PBE0-D3(BJ)": {"ligand": "OEt", "distances_Å": {"Sb–O": 1.923}, "bond_order": 0.82, "relaxed_force_constant_N_per_m": 346, "ligand's_intrinsic_charge_e": -0.43, "ligand's_Bader_charge_e": -0.59, "electronic_energy_to_part_the_unrelaxed_fragments_kJ_per_mol": 314, "their_relaxation_afterwards_kJ_per_mol": {"the rest": -1, "the ligand": -11}}, "ceilings_on_the_rate": {"method": "A rough ceiling, as no path was searched: the equilibrium constant, times the rate at which the two products would rejoin if every collision of hard spheres 5 Å across did so, and at most kT/h. A barrier to rejoining, a change of spin or the need to line up makes the real rate lower, perhaps by powers of ten. It's the forward rate alone, in the high-pressure limit, so a small molecule at a reactor's pressure can be far slower, and a surface far faster. The rates aren't checked against measurements, and an error of 10 kJ/mol changes one 8-fold at 300 °C. The methods share their entropies, whose error can be tenfold too, and isn't in the spread.", "200 °C": {"log10_of_the_rate_per_s": {"ωB97M-V": -13.3, "PBE0-D3(BJ)": -12.0, "r²SCAN-D4": -11.9, "ωB97M(2)": -14.9, "CCSD(T)": -14.8}, "spread_across_methods_in_powers_of_ten": 3.0, "in_ωB97M-V": {"set_by": "the products' parting", "ΔH_kJ_per_mol": 298, "log10_of_the_prefactor_of_exp(−ΔH/RT)_per_s": 19.6}}, "300 °C": {"log10_of_the_rate_per_s": {"ωB97M-V": -7.5, "PBE0-D3(BJ)": -6.4, "r²SCAN-D4": -6.4, "ωB97M(2)": -8.9, "CCSD(T)": -8.7}, "spread_across_methods_in_powers_of_ten": 2.5, "in_ωB97M-V": {"set_by": "the products' parting", "ΔH_kJ_per_mol": 297, "log10_of_the_prefactor_of_exp(−ΔH/RT)_per_s": 19.5}}, "400 °C": {"log10_of_the_rate_per_s": {"ωB97M-V": -3.5, "PBE0-D3(BJ)": -2.5, "r²SCAN-D4": -2.5, "ωB97M(2)": -4.6, "CCSD(T)": -4.5}, "spread_across_methods_in_powers_of_ten": 2.1, "in_ωB97M-V": {"set_by": "the products' parting", "ΔH_kJ_per_mol": 296, "log10_of_the_prefactor_of_exp(−ΔH/RT)_per_s": 19.5}}}, "species": [{"species": "SbCl2(OEt)", "name": "dichloro(ethoxo)antimony", "formula": "C2H5Cl2OSb", "spin": "singlet", "starts_relaxed": {"by the learned potential": 32, "by DFT, until clearly higher": 3}, "in_PBE0-D3(BJ)": {"bonds_to_the_centre": [{"ligand": "Cl", "count": 2, "distances_Å": {"Sb–Cl": 2.352}, "bond_order": 0.83, "relaxed_force_constant_N_per_m": 202, "ligand's_intrinsic_charge_e": -0.39}, {"ligand": "OEt", "count": 1, "distances_Å": {"Sb–O": 1.923}, "bond_order": 0.82, "relaxed_force_constant_N_per_m": 346, "ligand's_intrinsic_charge_e": -0.43}], "angles_degrees": {"Cl–Sb–Cl": [96], "Cl–Sb–O": [98]}, "centre's_charge_e": {"intrinsic": 1.21, "Bader": 1.72}, "dipole_moment_D": 1.68, "highest_filled_level_eV": -8.42, "orbital_gap_eV": 6.84, "zero_point_energy_kJ_per_mol": 190.5, "entropy_at_298_K_J_per_mol_K": 403, "strongest_harmonic_infrared_bands_[cm⁻¹,km/mol]": [[346, 81], [365, 42], [638, 54], [934, 55], [1086, 184]], "atoms_Å": "Sb 0.000 0.000 0.000; Cl 1.568 -1.361 -1.107; Cl -0.855 1.017 -1.941; C -2.856 -3.138 -0.167; C -1.882 -2.167 -0.782; O -1.377 -1.320 0.247; H -2.364 -3.754 0.586; H -3.263 -3.796 -0.938; H -3.683 -2.608 0.306; H -2.371 -1.556 -1.547; H -1.053 -2.699 -1.259"}}, {"species": "SbCl2", "name": "antimony dichloride", "formula": "Cl2Sb", "spin": "doublet", "⟨S²⟩_in_ωB97M-V": 0.754, "starts_relaxed": {"by the learned potential": 8, "by DFT, until clearly higher": 3}, "in_PBE0-D3(BJ)": {"bonds_to_the_centre": [{"ligand": "Cl", "count": 2, "distances_Å": {"Sb–Cl": 2.336}, "bond_order": 0.94, "relaxed_force_constant_N_per_m": 220, "ligand's_intrinsic_charge_e": -0.35}], "angles_degrees": {"Cl–Sb–Cl": [98]}, "centre's_charge_e": {"intrinsic": 0.7, "Bader": 1.08}, "centre's_intrinsic_spin_population": 0.9, "dipole_moment_D": 2.43, "highest_filled_level_eV": -6.36, "orbital_gap_eV": 3.0, "zero_point_energy_kJ_per_mol": 5.2, "entropy_at_298_K_J_per_mol_K": 310, "strongest_harmonic_infrared_bands_[cm⁻¹,km/mol]": [[126, 2], [361, 79], [379, 32]], "atoms_Å": "Sb 0.000 0.000 0.000; Cl 1.176 -1.853 0.801; Cl -2.117 -0.566 0.812"}}, {"species": "OEt", "name": "ethoxyl radical", "formula": "C2H5O", "smiles": "CC[O]", "spin": "doublet", "⟨S²⟩_in_ωB97M-V": 0.754}], "run_times": ["search over shapes, conformers and spins, with the learned potential OrbMol-v2, 3 runs (3 to 11 atoms): 16 to 68 s each on 4 vCPUs (AMD EPYC).", "PBE0-D3(BJ) relaxations and vibrations, in the DFT code, 3 runs (3 to 11 atoms): 45 to 357 s each on 4 vCPUs (AMD EPYC).", "single points in four functionals, with PBE0's charges and bond orders, in the DFT code, 3 runs (3 to 11 atoms): 29 to 129 s each on 4 vCPUs (AMD EPYC).", "PBE0 single points without and with spin–orbit coupling, in the DFT code, 3 runs (3 to 11 atoms): 16 to 19 s each on 4 vCPUs (AMD EPYC).", "CCSD(T) in a triple-zeta basis, and MP2 in a quadruple-zeta one, in the DFT code (11 atoms): 74 s on 16 vCPUs (AMD EPYC).", "CCSD(T) in a triple-zeta basis, and MP2 in a quadruple-zeta one, in the DFT code, 2 runs (3 to 8 atoms): 17 to 27 s each on 8 vCPUs (AMD EPYC).", "PBE0-D3(BJ) single points of the two unrelaxed fragments, in the DFT code (8 atoms): 9 s on 4 vCPUs (AMD EPYC)."]}